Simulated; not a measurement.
{"formula": "Ba2SnF8", "space_group": "C2/m", "property": "infrared spectrum", "method": {"name": "r²SCAN, from the harmonic vibrations at Γ and the Born charges", "program": "dft", "known_error": "In our tests of r²SCAN on 200 measured infrared and Raman lines of 41 crystals, half of the frequencies were within 1.6% and nine in ten within 7%, soft ones worst, but no intensity was compared with a measurement."}, "notes": ["By symmetry, the optical modes are 9Ag + 6Bg, seen in Raman spectra alone; and 6Au + 9Bu, seen in infrared spectra alone.", "Only a few kinds of bond are examined in naming a mode's motion, so it may also stretch others.", "The lines are at their harmonic, transverse frequencies. Stability away from Γ wasn't calculated. Intensities are areas, averaged over directions and for a mole of the formula as it's written. A relative one has the largest as 100, and is null where symmetry forbids the line. Brackets give the direction of the field that is absorbed. Only the main shares of the kinetic energy are given.", "The values leave out spin–orbit coupling.", "The remaining notes are on the crystal's structure and ground state.", "The gap of a halide in r²SCAN is typically 25 to 35% too narrow, by our tests."], "caution": "Some of these results are doubtful; see the notes after them.", "structure": {"cell": {"a": 10.735, "b": 8.048, "c": 4.952, "beta": 109.13}, "sites": [["Ba", "4i", 0.3363, 0, 0.6409], ["Sn", "2a", 0, 0, 0], ["F", "4i", 0.1121, 0, 0.7611], ["F", "4i", 0.4111, 0, 0.1928], ["F", "8j", 0.1197, 0.1707, 0.2442]], "relaxed_in": "r²SCAN", "starting_structure": "a calculated one from the Alexandria database"}, "values": {"infrared_active_lines": 15, "strongest_line_cm-1": 231, "its_intensity_km_per_mol": 405, "total_intensity_km_per_mol": 2409, "highest_polar_longitudinal_frequency_cm-1": 635, "lines": [{"frequency_cm-1": 71, "symmetry": "Bg", "relative_intensity": null, "raman_active": true, "kinetic_energy": "F 92%"}, {"frequency_cm-1": 74, "symmetry": "Bu (⊥ b)", "relative_intensity": 11, "raman_active": false, "kinetic_energy": "F 42%, Ba 36%, Sn 22%"}, {"frequency_cm-1": 81, "symmetry": "Bg", "relative_intensity": null, "raman_active": true, "kinetic_energy": "F 96%", "motion": "turns SnF₆ groups"}, {"frequency_cm-1": 82, "symmetry": "Ag", "relative_intensity": null, "raman_active": true, "kinetic_energy": "Ba 81%, F 19%"}, {"frequency_cm-1": 90, "symmetry": "Au (∥ b)", "relative_intensity": 1, "raman_active": false, "kinetic_energy": "F 58%, Sn 25%, Ba 18%"}, {"frequency_cm-1": 105, "symmetry": "Bg", "relative_intensity": null, "raman_active": true, "kinetic_energy": "Ba 82%, F 18%"}, {"frequency_cm-1": 105, "symmetry": "Ag", "relative_intensity": null, "raman_active": true, "kinetic_energy": "F 79%, Ba 21%", "motion": "turns SnF₆ groups"}, {"frequency_cm-1": 117, "symmetry": "Au (∥ b)", "relative_intensity": 45, "raman_active": false, "kinetic_energy": "F 77%, Ba 23%"}, {"frequency_cm-1": 124, "symmetry": "Bu (⊥ b)", "relative_intensity": 24, "raman_active": false, "kinetic_energy": "Ba 41%, F 34%, Sn 25%", "motion": "shifts SnF₆ groups"}, {"frequency_cm-1": 139, "symmetry": "Ag", "relative_intensity": null, "raman_active": true, "kinetic_energy": "Ba 92%"}, {"frequency_cm-1": 154, "symmetry": "Bg", "relative_intensity": null, "raman_active": true, "kinetic_energy": "F 95%", "motion": "turns SnF₆ groups"}, {"frequency_cm-1": 169, "symmetry": "Au (∥ b)", "relative_intensity": 0, "raman_active": false, "kinetic_energy": "F 95%", "motion": "bends SnF₆ groups"}, {"frequency_cm-1": 178, "symmetry": "Au (∥ b)", "relative_intensity": 7, "raman_active": false, "kinetic_energy": "F 84%", "motion": "bends SnF₆ groups"}, {"frequency_cm-1": 178, "symmetry": "Bu (⊥ b)", "relative_intensity": 4, "raman_active": false, "kinetic_energy": "F 88%", "motion": "bends SnF₆ groups"}, {"frequency_cm-1": 221, "symmetry": "Bg", "relative_intensity": null, "raman_active": true, "kinetic_energy": "F 100%", "motion": "bends SnF₆ groups"}, {"frequency_cm-1": 230, "symmetry": "Bu (⊥ b)", "relative_intensity": 82, "raman_active": false, "kinetic_energy": "F 74%, Sn 24%", "motion": "bends SnF₆ groups"}, {"frequency_cm-1": 231, "symmetry": "Bu (⊥ b)", "relative_intensity": 100, "raman_active": false, "kinetic_energy": "F 80%, Sn 16%", "motion": "bends SnF₆ groups"}, {"frequency_cm-1": 236, "symmetry": "Ag", "relative_intensity": null, "raman_active": true, "kinetic_energy": "F 99%"}, {"frequency_cm-1": 238, "symmetry": "Bu (⊥ b)", "relative_intensity": 37, "raman_active": false, "kinetic_energy": "F 83%"}, {"frequency_cm-1": 245, "symmetry": "Au (∥ b)", "relative_intensity": 22, "raman_active": false, "kinetic_energy": "F 78%, Sn 22%", "motion": "bends SnF₆ groups"}, {"frequency_cm-1": 253, "symmetry": "Ag", "relative_intensity": null, "raman_active": true, "kinetic_energy": "F 100%", "motion": "bends SnF₆ groups"}, {"frequency_cm-1": 265, "symmetry": "Ag", "relative_intensity": null, "raman_active": true, "kinetic_energy": "F 98%", "motion": "bends SnF₆ groups"}, {"frequency_cm-1": 274, "symmetry": "Ag", "relative_intensity": null, "raman_active": true, "kinetic_energy": "F 96%"}, {"frequency_cm-1": 294, "symmetry": "Bu (⊥ b)", "relative_intensity": 6, "raman_active": false, "kinetic_energy": "F 82%"}, {"frequency_cm-1": 438, "symmetry": "Bg", "relative_intensity": null, "raman_active": true, "kinetic_energy": "F 100%", "motion": "stretches Sn–F antisymmetrically"}, {"frequency_cm-1": 470, "symmetry": "Ag", "relative_intensity": null, "raman_active": true, "kinetic_energy": "F 100%", "motion": "stretches Sn–F antisymmetrically"}, {"frequency_cm-1": 498, "symmetry": "Au (∥ b)", "relative_intensity": 92, "raman_active": false, "kinetic_energy": "F 80%, Sn 20%", "motion": "stretches Sn–F antisymmetrically"}, {"frequency_cm-1": 511, "symmetry": "Bu (⊥ b)", "relative_intensity": 77, "raman_active": false, "kinetic_energy": "F 81%, Sn 19%", "motion": "stretches Sn–F antisymmetrically"}, {"frequency_cm-1": 581, "symmetry": "Ag", "relative_intensity": null, "raman_active": true, "kinetic_energy": "F 100%", "motion": "stretches Sn–F symmetrically"}, {"frequency_cm-1": 595, "symmetry": "Bu (⊥ b)", "relative_intensity": 87, "raman_active": false, "kinetic_energy": "F 81%, Sn 19%", "motion": "stretches Sn–F antisymmetrically"}]}, "ground_state": {"method": "r²SCAN", "program": "dft", "energy_above_hull_meV_per_atom": 35, "magnetic_order": "none"}, "notes_on_the_results": {"notes": ["The second strongest line, at 498 cm⁻¹, is 92% as strong as the strongest, so a small error could make them change places.", "The Born charges, as means over directions and each element's atoms, are 2.61 for Ba, 3.74 for Sn and −1.12 for F. A line's dipole needn't follow from the mean Born charges, since their principal values run from −1.73 to −0.64 for F."]}, "run_times": {"this_property": ["r²SCAN DFPT Γ-point phonons, permittivity and Born charges with their ground state (11 atoms, 60 k-points, further k-points of its own for the field's response): 26 s on 16 vCPUs (AMD EPYC)."]}}